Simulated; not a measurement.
{"formula": "Zn4SeS3", "space_group": "R3m", "property": "surface energy and band edges", "of": {"face": "(1 0 -1 10)", "terminations": ["S, with S at 0.09 Å and Zn at 0.34 Å beneath it as cut", "Zn, with Zn at 0.09 Å and SeS at 0.33 Å beneath it as cut"]}, "method": {"name": "r²SCAN on a slab", "program": "dft"}, "notes": ["The cut breaks 6.2 Zn–S (2.34 to 2.35 Å) and 3.1 Zn–Se (2.41 to 2.45 Å) bonds per nm², for the two new faces together.", "The slab's two sides differ, so its energy and stress are their means, and any pair of numbers is in the order of the terminations.", "The slab is bare and stoichiometric. A learned potential (PET-OMat) chose its cut.", "The remaining notes are on the crystal's structure and ground state.", "The gap in r²SCAN is typically 20 to 30% too narrow, by our tests."], "caution": "Some of these results are doubtful; see the notes after them.", "values": {"mean_surface_energy_J_per_m2": null, "ionisation_energy_eV": null, "electron_affinity_eV": null}, "structure": {"cell": {"a": 3.859, "c": 37.837}, "sites": [["Zn", "3a", 0, 0, 0], ["Zn", "3a", 0, 0, 0.2445], ["Zn", "3a", 0, 0, 0.4963], ["Zn", "3a", 0, 0, 0.748], ["Se", "3a", 0, 0, 0.3092], ["S", "3a", 0, 0, 0.0615], ["S", "3a", 0, 0, 0.558], ["S", "3a", 0, 0, 0.8097]], "relaxed_in": "r²SCAN", "starting_structure": "a calculated one from the Alexandria database", "slab": {"atoms": 56, "thickness_A": 17.5, "surface_cell": {"a": 3.86, "b": 16.83, "gamma": 90.0}}}, "ground_state": {"method": "r²SCAN", "program": "dft", "energy_above_hull_meV_per_atom": 10, "magnetic_order": "none"}, "notes_on_the_results": {"notes": ["As cut, the slab has an electric field inside, from a polar cut or from charge that passes between its sides, and it wasn't relaxed. Another termination of this face needn't have one. Such a field tilts a slab's levels, and makes its energy depend on its thickness. So its figures are unreliable, and none is given as a value."], "on_the_method": {"known_error": "None applies, since it gives no value."}}, "run_times": {"this_property": ["The learned potential PET-OMat, first guess at the structure, which DFT may not use (8 atoms): 9 s on 4 vCPUs (AMD EPYC).", "The learned potential PET-OMat, screening and relaxations of candidate slabs, 4 runs (at most 128 atoms): from 35 s (1 face) to 2.8 min (13 faces) on 16 vCPUs, summing to 6.0 min.", "r²SCAN relaxation in a fixed cell, 2 runs (48 atoms, cell with vacuum, 4 steps): 4 s (6 k-points) and 4 s (5 k-points) on one H100 GPU.", "r²SCAN relaxation in a fixed cell, 2 runs (72 atoms, cell with vacuum): 65 s (5 k-points, 4 steps) and 74 s (6 k-points, 5 steps) on 16 vCPUs (AMD EPYC).", "r²SCAN single point, 7 runs: from 12 s (8 atoms, 78 k-points) to 81 s (48 atoms, 6 k-points, cell with vacuum) on 4 vCPUs, summing to 3.5 min.", "r²SCAN single point, 14 runs: from 25 s (48 atoms, 6 k-points, cell with vacuum) to 6.5 min (72 atoms, 45 k-points, cell with vacuum) on 16 vCPUs, summing to 27 min.", "r²SCAN single point with band energies, 2 runs (72 atoms, 6 k-points, cell with vacuum): 2.1 min (bands at 17 k-points) and 2.4 min (bands at 15 k-points) on 16 vCPUs (AMD EPYC).", "r²SCAN single point with band energies, 2 runs (8 atoms, bands at 1 k-point): 7 s (49 k-points) and 8 s (100 k-points) on 4 vCPUs (AMD EPYC).", "HSE06 single point (8 atoms, 100 k-points): 9 s on 16 vCPUs (AMD EPYC).", "HSE06 single point, 2 runs (48 atoms, cell with vacuum): 4.2 min (2 k-points) and 19 min (4 k-points) on 16 vCPUs (AMD EPYC).", "Together these used 17 vCPU-hours and 9 s of an H100.", "These runs were for 6 cuts of its faces together."]}}